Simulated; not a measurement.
{"formula": "LaAuIn2", "space_group": "Cmcm", "property": "orbital make-up of the electronic states", "method": {"name": "r²SCAN, with Löwdin's projections of the states", "program": "our DFT code", "known_error": "In our tests on 61 crystals, our DFT code and VASP agreed within 0.05 eV on a centre and 1 point on a share nine times in ten, but another choice of orbitals often changes a share by 10 to 60% of itself, and typically moves a centre by 0.1 eV, or by 0.3 for an early metal's d and 0.7 for a metal's p."}, "notes": ["Our DFT code projects the states on free atoms' orbitals, made orthogonal by Löwdin's method, and our own script averages over energy, so counts and shares are approximate.", "A shell's centre is the mean energy of the middle 80% of its filled states, over all its element's atoms, and its marks are the means around their 10% and 90% points. Its count includes its share of the bonds, so a formally empty shell has one too.", "Energies are from the Fermi level, and states are counted down to −12 eV, or −17 for La 5d, In 5s and In 5p. A shell may have gaps between its marks, so its centre is a mean and needn't be a level. Weight in a distant band can pull a mark far out, and the centre too.", "Densities of states are of both spins, and are converged to about 5%, except beside narrow peaks and in dips. Those at the Fermi level are averaged over about 0.1 eV, so beside a steep edge they take in its tail.", "The rest of the states lies in shells that aren't named, such as most elements' outer s, or in no orbital, as between the atoms. Most metals' empty p shells aren't projected on, so their neighbours' counts and shares take in part of that weight.", "The d shell of La is wide enough to take in part of the neighbours' states, so its weight in the filled states and at the Fermi level can be too high.", "The f shell of La is empty in the free atom, so its count is mixed in from other states, and its weight in the filled states and at the Fermi level depends much on the projection.", "These states are calculated without spin–orbit coupling, which would split Au 5d and In 5p."], "values": {"filled_shells": {"La 5d": {"electrons_per_atom": 2.2, "centre_eV": -2.5, "lower_mark_eV": -6.5, "upper_mark_eV": -0.4}, "La 4f": {"electrons_per_atom": 0.2, "centre_eV": -1.84, "lower_mark_eV": -5.2, "upper_mark_eV": -0.2}, "Au 5d": {"electrons_per_atom": 9.5, "centre_eV": -5.13, "lower_mark_eV": -5.9, "upper_mark_eV": -4.2}, "In 5s": {"electrons_per_atom": 1.1, "centre_eV": -5.98, "lower_mark_eV": -8.3, "upper_mark_eV": -2.1}, "In 5p": {"electrons_per_atom": 2.1, "centre_eV": -2.95, "lower_mark_eV": -6.7, "upper_mark_eV": -0.8}}, "states_at_the_fermi_level_per_eV_per_atom": 0.43, "mean_states_per_eV_per_atom_in_ranges_from_the_fermi_level": {"−1.5 to 0 eV": 0.48, "−0.3 to 0 eV": 0.27, "0 to 0.3 eV": 0.48, "0 to 1.5 eV": 0.71}, "shares_at_the_fermi_level_percent": {"La 5d": 42, "In 5p": 29, "In 5s": 10, "Au 5d": 7, "La 4f": 5, "the rest": 7}, "states_at_the_fermi_level_per_eV_per_atom_of_its_element": {"La 5d": 0.72, "La 4f": 0.085, "Au 5d": 0.11, "In 5s": 0.084, "In 5p": 0.25}}, "structure": {"cell": {"a": 4.793, "b": 11.162, "c": 7.385}, "sites": [["La", "4c", 0, 0.0854, 0.25], ["Au", "4c", 0, 0.7964, 0.25], ["In", "8f", 0, 0.3698, 0.0498]], "relaxed_in": "r²SCAN", "starting_structure": "a calculated one from the Alexandria database"}, "ground_state": {"method": "r²SCAN", "program": "our DFT code", "energy_above_hull_meV_per_atom": 19, "magnetic_order": "none"}, "notes_on_the_results": {"notes": ["Within 1.5 eV of the Fermi level the density of states, per eV and atom and averaged over about 0.1 eV, is highest (1.83) at the upper end of that range. Within 1.5 eV of the Fermi level it is lowest (0.23) at −0.20 eV."]}, "run_times": {"this_property": ["Our DFT code, r²SCAN single point with density of states (8 atoms, 320 k-points, 2,025-point k-mesh for the density of states): 27 s on 16 vCPUs (AMD EPYC)."]}}